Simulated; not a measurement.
{"formula": "SrMgZnF6", "space_group": "P-31c", "property": "point defect", "of": {"defect": "Zn vacancy"}, "method": {"name": "r²SCAN supercell at one k-point, searched from several starting structures in PBEsol, corrected for its size, and set against HSE06's band edges", "program": "VASP 6.6.1, with our DFT code for the band edges and the permittivity, and pydefect 0.10.1 for the correction"}, "notes": ["Charges from +2 to −2 were calculated, in a supercell of 72 atoms whose images lie 10.4 Å apart. There, at one mean-value k-point, away from Γ, VASP relaxed 19 defect structures with PBEsol, and then, with r²SCAN, the best at each charge that the defect held. A relaxation stops, often at its first step in the second functional, once it is predicted to gain under 4 meV more in the first or 8 meV in the second, and that gain is counted. One that runs out of steps may have up to 50 meV left. The size correction (after Kumagai and Oba) uses a static permittivity of 6.3 to 7.4 by axis.", "The remaining notes are on the crystal's structure and ground state.", "The gap of a halide in r²SCAN is typically 25 to 35% too narrow, by our tests."], "caution": "Some of these results are doubtful; see the notes after them.", "values": {"stable_charges": null, "transition_levels": null, "formation_energy_with_fermi_level_at_valence_band_top_eV": null, "formation_energy_with_fermi_level_in_mid_gap_eV": null}, "structure": {"cell": {"a": 5.268, "c": 10.397}, "sites": [["Sr", "2b", 0, 0, 0], ["Mg", "2c", "1/3", "2/3", 0.25], ["Zn", "2d", "2/3", "1/3", 0.25], ["F", "12i", 0.0065, 0.3696, 0.1439]], "relaxed_in": "r²SCAN", "starting_structure": "a calculated one from the Alexandria database"}, "ground_state": {"method": "r²SCAN", "program": "our DFT code", "energy_above_hull_meV_per_atom": 17, "magnetic_order": "none"}, "notes_on_the_results": {"notes": ["The band edges are HSE06's, by our DFT code, 7.9 eV apart. Aligned by the mean electrostatic potential, HSE06's valence-band top lies 1.34 eV below r²SCAN's, and its conduction-band bottom 0.42 eV above r²SCAN's, whose gap is 6.10 eV with the supercell's settings. Unless it is said below, a deep level stays put while those edges move, so its depth changes by that edge's shift.", "The defect's levels aren't settled, since at a charge of 0 a run didn't finish or didn't settle.", "The study goes on without counting those runs of the defect, so none of the numbers below is settled. As the Fermi level rises through the gap, the defect's charge goes from 0 to −1, then −2. (0/−1) isn't settled: at a charge of 0, a state that holds its hole may be missing. (−1/−2) lies 3.09 eV above the valence-band top and 4.77 eV below the conduction-band bottom: its hole traps itself on a single F (one with 1 Mg and 1 Sr neighbours). That comes from the closed shell's own orbital, counted from the band edge, which avoids the self-interaction that spreads such a carrier. This level moves with that edge, so HSE06's shift is no part of its depth. It isn't known whether the defect can turn positive.", "At a charge of −2, its 6 nearest F (at first 2.03 Å away) move about 0.25 Å outwards. At a charge of −1 the defect has the trapped hole. 92% of its orbital is on one F. The F's bond to Mg, of 1.89 Å, lengthens by 0.22 Å, and its bond to Sr, of 2.29 Å, lengthens by 0.38 Å. The F moves 0.21 Å relative to those neighbours.", "Formation energy, not settled: 0.03 eV with the Fermi level in mid-gap (4.55 eV or less at the valence-band top and −7.83 eV at the conduction-band bottom), under the conditions of growth that favour the defect most, with a chemical potential, counted from the element at 0 K, of −5.59 eV for Zn, in equilibrium with F₂ gas at 1000 K and 1 bar and solid ZnF₂ from the Materials Project. Under the conditions that favour it least, it costs 5.59 eV more. Where the energy is below zero, the defect would form until it had moved the Fermi level. These energies put the crystal 17 meV per atom above its competing phases of other formulas, which is within the functional's error, so it is taken as level with them, which narrows the chemical potentials' range or fixes them.", "At a charge of −1 the defect can capture an electron from the conduction-band bottom, which frees 4.77 eV. Its luminescence isn't settled, since its levels aren't, so these numbers are only for information. The atoms then move, by 4.6 amu^½ Å in mass-weighted distance, and give 1.96 eV to phonons, so the emission peaks at 2.80 eV. Of that relaxation, 0.64 eV is the correction for the cell's size, mostly for the ions' polarisation beyond it. The motion and its forces are only those within the cell. By the forces that set off that motion, the phonons' mean energy is 39 meV, and so the Huang–Rhys factor is 51. That makes the band 0.65 eV wide at half its height in the cold, and 0.81 eV at 300 K. The two states' parabolas cross 1.0 eV up, which is the classical barrier to capture without light. Any error in HSE06's gap passes into these energies.", "At a charge of +2, +1 and 0 at least one starting structure didn't settle, or rearranged the whole cell, and is left out. At a charge of 0 or above, the vacancy's holes can bond the anions around it in many ways. So further starting structures brought those anions together, or moved one towards the empty site. The most promising new structures, if any, were also relaxed in r²SCAN, and count where it finds them clearly lower. A still lower one isn't ruled out.", "These further numbers aren't settled. A state at a charge of 0 isn't counted, since this method can't put a further, loosely held hole on the same footing as the trapped first one. If it is counted, then by r²SCAN's own states, at 0, −1 and −2, without the trapped one, (0/−1) lies 0.37 eV above the valence-band top. A carrier in a wide orbital is counted from its band edge there, and moves with it from r²SCAN to HSE06. The energy of so spread a hole depends on the cell. At its one k-point, the perfect crystal's highest filled level lies 0.04 eV below the valence-band top."], "on_the_method": {"known_error": "This sort of defect wasn't checked systematically, but donors' levels deeper than 0.1 eV were 0.4 eV from measured ones on average, and anion vacancies' 0.6 eV; formation energies were 0.5 eV off for Schottky and Frenkel pairs, nearly all in halides, and a like calculation of neutral oxygen vacancies was 0.8 eV off."}}, "run_times": {"this_property": ["Our DFT code, r²SCAN single point (18 atoms, 48 k-points): 7 s on 4 vCPUs (Intel Xeon).", "Our DFT code, HSE06 single point with band energies (18 atoms, 32 k-points, bands at 1 k-point): 26 s on 16 vCPUs (AMD EPYC).", "Our DFT code, r²SCAN single point with band energies (18 atoms, 75 k-points, bands at 4 k-points): 9 s on 4 vCPUs (Intel Xeon).", "Our DFT code, r²SCAN DFPT Γ-point phonons, permittivity and Born charges with their ground state (18 atoms, 48 k-points, further k-points of its own for the field's response): 34 s on 16 vCPUs (AMD EPYC).", "pydefect, finite-size charge corrections, 17 runs: 2 to 5 s each on 4 vCPUs (AMD EPYC), summing to 49 s.", "Its runs, timed or not, include those on the perfect crystal, and any on an element, but not those behind its hull of competing phases."]}}